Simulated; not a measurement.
{"material": "amorphous Ta₂O₅ on monolayer MoS₂", "family": "amorphous insulators on monolayer channels", "design": {"channel": "MoS2", "host": "Ta", "guest": null, "share": 0.1, "nitrogen": 0}, "what": "one periodic stack of amorphous Ta₂O₅ and monolayer MoS₂, with two interfaces", "formula": "Mo12Ta30H8O79S24", "method": "A stack is periodic, with one perfect trigonal prismatic sheet of 12 formula units between the two faces of a film of the insulator. The film was melted and quenched alone by the learned potential PET-MAD, with every mass set to 25 u, and four hydrogens on each face, which extra anions balance (two H₂O in an oxide). Restraints kept it within 21 Å, the anions apart, and each hydrogen on an anion near its face. That potential, with D3's dispersion, laid the sheet on the film and set the stack's height. Then r²SCAN+rVV10 relaxed its atoms for up to about eight steps at Γ, and r²SCAN at one other k-point lined up the sheet and the film's middle by the potentials at their atoms. The insulator's edges are medians over 6 cells of the glass alone, which PET-MAD quenched and r²SCAN relaxed. They are from PBE0 with 1/ε∞ of exact exchange, in one snapshot of PET-MAD's zero-point and 300 K vibrations. The sheet is cut from the 2H crystal, as r²SCAN+rVV10 relaxes that. Its edges are the free sheet's in HSE06, each moved as spin–orbit coupling moves r²SCAN's. The code is our DFT code, but for the crystal, the spin–orbit shifts and the glass's ε∞, which are VASP's.", "check_against_measurements": {"summary": "This method failed its check, against 20 barriers for holes by photoemission on MoS₂ and WS₂ of one or more layers. A change of insulator was 1.31 eV off (root mean square), where 0.5 was allowed and predicting no change gives 1.28. The values were 1.0 eV off, and the worst, one each of TiO₂ and ZnO, 2.5 eV. Three changes of channel on silica were 0.95 eV off, against 0.57. Six conduction edges by internal photoemission were from 0.4 eV too low to 1.4 eV too high. These figures are from before hydrogen was tethered to the anions in the melt. The channel's gap, which the barrier for electrons subtracts, is unchecked, as are the density, the permittivity and the bonds.", "properties": {}}, "caveats": ["The barriers rest on the dipoles of the film's faces, which the potential and the assumed amount of hydrogen set, and the standard errors leave that out. The potential feels no long-range field, and nothing keeps a film unpolarised. So a stack's barriers are for the film's middle, between faces whose own can differ by 2 eV. An insulator that is grown on a sheet may meet it quite differently, and its screening of the sheet's gap isn't included.", "A stack has a gap if r²SCAN gives it over 0.3 eV at its one k-point. The others are averaged in, and the mean is unsound if they are the majority.", "By our own rule, a cell is partly crystallised if its cations' strongest Bragg peak is over half a perfect crystal's. Glassy ones have 0.15 to 0.4 of it, and some lie between.", "The hybrid's gaps of these glasses can miss those of real films by about 2 eV either way. Silica's is 9.9 eV against a measured 8.9 (Afanas'ev and Stesmans, 2000).", "The quick quench leaves defects in some films, such as molecules of water, or silicon with under four anions."], "this_stack": {"electron_barrier_ev": 1.303, "hole_barrier_ev": 2.287, "r2scan_gap_at_one_k_point_ev": 2.133}, "mean_of_all_stacks": {"electron_barrier_ev": 1.16, "hole_barrier_ev": 2.431, "percent_with_a_gap": 100.0}, "partly_crystallised": false, "strongest_bragg_peak_of_the_cations": 0.292, "closest_pair_across_without_hydrogen": {"atoms": "S–O", "angstrom": 2.96}, "hydrogens_on_no_anion": 0, "oxygens_with_two_or_more_hydrogens": 0, "quench_ps": 13.8, "structure_from_learned_potential": {"lattice_angstrom": [[11.0, 0.0, 0.0], [-5.5, 9.526, 0.0], [0.0, 0.0, 27.208]], "sites_fractional": [["Mo", 0.1661, 0.6733, 0.055], ["S", 0.8319, 0.3402, 0.9985], ["S", 0.8328, 0.3409, 0.1127], ["Mo", 0.3335, 0.008, 0.0552], ["S", 0.9984, 0.6741, 0.9984], ["S", 0.9993, 0.6728, 0.1122], ["Mo", 0.1667, 0.1759, 0.0552], ["S", 0.8333, 0.8429, 0.0003], ["S", 0.8334, 0.8418, 0.1134], ["Mo", 0.3326, 0.5073, 0.0554], ["S", 0.9987, 0.1739, 0.9985], ["S", 0.0011, 0.1764, 0.1129], ["Mo", 0.4994, 0.8406, 0.0556], ["S", 0.166, 0.5066, 0.998], ["S", 0.1661, 0.5078, 0.1124], ["Mo", 0.4985, 0.3405, 0.0559], ["S", 0.1659, 0.0079, 0.9983], ["S", 0.1683, 0.0107, 0.1119], ["Mo", 0.6654, 0.6738, 0.0563], ["S", 0.3336, 0.3415, 0.9983], ["S", 0.3322, 0.3417, 0.1128], ["Mo", 0.8332, 0.0093, 0.0564], ["S", 0.5006, 0.6745, 0.9987], ["S", 0.4983, 0.6743, 0.1129], ["Mo", 0.6659, 0.1744, 0.0557], ["S", 0.3336, 0.8408, 0.9981], ["S", 0.3322, 0.8405, 0.1124], ["Mo", 0.8315, 0.5061, 0.0554], ["S", 0.5003, 0.1754, 0.9985], ["S", 0.4991, 0.174, 0.1128], ["Mo", 0.0002, 0.8415, 0.0559], ["S", 0.6643, 0.5067, 0.9991], ["S", 0.6656, 0.507, 0.1131], ["Mo", 0.9994, 0.3409, 0.0554], ["S", 0.6665, 0.008, 0.9988], ["S", 0.6648, 0.0077, 0.113], ["O", 0.1279, 0.9393, 0.3041], ["Ta", 0.3199, 0.9035, 0.7008], ["O", 0.414, 0.0936, 0.6989], ["O", 0.9864, 0.1573, 0.8115], ["O", 0.938, 0.5595, 0.2395], ["O", 0.5681, 0.7121, 0.7286], ["O", 0.1889, 0.0623, 0.393], ["O", 0.4653, 0.9026, 0.7414], ["O", 0.6779, 0.7771, 0.3399], ["O", 0.5661, 0.2823, 0.7749], ["O", 0.3397, 0.5396, 0.423], ["Ta", 0.5369, 0.1681, 0.4884], ["O", 0.0767, 0.4842, 0.7823], ["Ta", 0.8567, 0.4256, 0.3013], ["O", 0.5289, 0.0211, 0.5243], ["O", 0.061, 0.4925, 0.5933], ["O", 0.351, 0.108, 0.4778], ["Ta", 0.1175, 0.0931, 0.3316], ["Ta", 0.9956, 0.1421, 0.5604], ["O", 0.5611, 0.0988, 0.8547], ["O", 0.701, 0.4558, 0.3039], ["O", 0.2755, 0.9324, 0.5722], ["O", 0.9453, 0.6316, 0.3267], ["Ta", 0.6118, 0.4508, 0.5727], ["O", 0.5767, 0.0686, 0.6177], ["Ta", 0.3234, 0.3373, 0.6319], ["O", 0.0655, 0.8472, 0.2052], ["O", 0.0185, 0.5621, 0.5075], ["O", 0.3811, 0.6513, 0.3315], ["O", 0.0113, 0.2845, 0.519], ["O", 0.3573, 0.8251, 0.6458], ["O", 0.9384, 0.8515, 0.8359], ["O", 0.965, 0.6196, 0.8218], ["O", 0.7011, 0.6456, 0.7967], ["O", 0.0506, 0.4592, 0.3145], ["O", 0.7226, 0.0185, 0.6884], ["O", 0.2494, 0.5025, 0.2375], ["O", 0.9083, 0.6719, 0.7301], ["Ta", 0.9136, 0.3896, 0.5432], ["O", 0.8102, 0.2694, 0.7817], ["O", 0.1594, 0.1886, 0.2702], ["O", 0.6335, 0.5024, 0.7096], ["O", 0.8507, 0.2187, 0.5905], ["O", 0.0173, 0.7688, 0.5726], ["O", 0.0953, 0.5852, 0.6934], ["O", 0.8022, 0.2775, 0.2555], ["O", 0.9522, 0.9625, 0.4482], ["O", 0.7786, 0.0591, 0.4112], ["Ta", 0.8119, 0.6371, 0.8453], ["O", 0.2021, 0.8089, 0.7584], ["O", 0.774, 0.2843, 0.489], ["O", 0.5322, 0.3445, 0.6302], ["Ta", 0.141, 0.7514, 0.5293], ["Ta", 0.2245, 0.5883, 0.2874], ["O", 0.9583, 0.968, 0.6131], ["O", 0.7776, 0.6853, 0.9086], ["O", 0.1048, 0.0704, 0.5321], ["Ta", 0.6853, 0.2742, 0.8267], ["O", 0.7553, 0.7597, 0.6579], ["O", 0.0007, 0.3461, 0.4243], ["Ta", 0.9869, 0.3298, 0.8254], ["O", 0.2014, 0.2438, 0.4598], ["Ta", 0.5323, 0.3013, 0.7079], ["Ta", 0.0385, 0.7683, 0.2688], ["O", 0.622, 0.7772, 0.4297], ["Ta", 0.1529, 0.0402, 0.4615], ["Ta", 0.7616, 0.6423, 0.3305], ["O", 0.1501, 0.8891, 0.6687], ["O", 0.9314, 0.0142, 0.3459], ["O", 0.2849, 0.4789, 0.6615], ["O", 0.1852, 0.2893, 0.3597], ["O", 0.201, 0.7411, 0.2682], ["O", 0.1223, 0.2733, 0.6108], ["O", 0.3617, 0.3056, 0.6984], ["O", 0.8152, 0.9579, 0.8905], ["Ta", 0.743, 0.6908, 0.7238], ["O", 0.8479, 0.7501, 0.2743], ["Ta", 0.6308, 0.8958, 0.7425], ["O", 0.1371, 0.8564, 0.4767], ["Ta", 0.1013, 0.446, 0.6544], ["Ta", 0.8074, 0.8906, 0.4006], ["O", 0.7104, 0.6544, 0.5631], ["O", 0.577, 0.821, 0.593], ["O", 0.5912, 0.1604, 0.4246], ["Ta", 0.7964, 0.2307, 0.42], ["O", 0.7795, 0.4279, 0.5747], ["Ta", 0.1786, 0.3621, 0.4193], ["O", 0.1323, 0.3946, 0.8723], ["Ta", 0.4498, 0.8942, 0.5822], ["Ta", 0.8632, 0.9642, 0.8211], ["O", 0.8246, 0.8957, 0.7521], ["Ta", 0.7511, 0.8244, 0.5932], ["Ta", 0.5061, 0.6481, 0.3797], ["O", 0.8161, 0.9784, 0.5465], ["O", 0.563, 0.3425, 0.516], ["O", 0.8525, 0.3137, 0.8706], ["O", 0.5646, 0.5239, 0.3655], ["O", 0.6962, 0.2906, 0.6842], ["O", 0.9466, 0.2897, 0.6801], ["O", 0.7002, 0.4376, 0.8572], ["O", 0.4306, 0.4483, 0.5773], ["O", 0.2587, 0.1448, 0.616], ["Ta", 0.7488, 0.1762, 0.6522], ["O", 0.6742, 0.9424, 0.8103], ["O", 0.3101, 0.7427, 0.5408], ["O", 0.7986, 0.3158, 0.3608], ["O", 0.8486, 0.7402, 0.3903], ["Ta", 0.0457, 0.6335, 0.7568], ["Ta", 0.1299, 0.9527, 0.6083], ["H", 0.8581, 0.2453, 0.2391], ["H", 0.9295, 0.5296, 0.206], ["H", 0.0336, 0.9088, 0.1936], ["H", 0.1947, 0.285, 0.2601], ["H", 0.1505, 0.4253, 0.906], ["H", 0.7455, 0.9803, 0.9015], ["H", 0.7969, 0.7813, 0.9132], ["H", 0.5651, 0.0163, 0.8444]]}, "structure_after_r2scan": {"lattice_angstrom": [[11.0, 0.0, 0.0], [-5.5, 9.526, 0.0], [0.0, 0.0, 27.208]], "sites_fractional": [["Mo", 0.1612, 0.6787, 0.0557], ["S", 0.8271, 0.3454, 0.9987], ["S", 0.8279, 0.3458, 0.1137], ["Mo", 0.328, 0.0124, 0.0559], ["S", 0.994, 0.679, 0.9986], ["S", 0.9944, 0.677, 0.1129], ["Mo", 0.161, 0.1795, 0.056], ["S", 0.8277, 0.8469, 0.0008], ["S", 0.8286, 0.8461, 0.1144], ["Mo", 0.3279, 0.5123, 0.0563], ["S", 0.9934, 0.1785, 0.9988], ["S", 0.9955, 0.1805, 0.1139], ["Mo", 0.4944, 0.8454, 0.0564], ["S", 0.1613, 0.5116, 0.9985], ["S", 0.161, 0.5126, 0.1134], ["Mo", 0.4939, 0.3452, 0.0566], ["S", 0.1608, 0.0122, 0.9986], ["S", 0.1629, 0.0144, 0.1131], ["Mo", 0.6608, 0.6784, 0.0571], ["S", 0.3281, 0.3459, 0.9988], ["S", 0.327, 0.3456, 0.1138], ["Mo", 0.828, 0.0134, 0.0571], ["S", 0.4955, 0.6791, 0.9991], ["S", 0.4935, 0.6786, 0.1141], ["Mo", 0.6607, 0.179, 0.0563], ["S", 0.3285, 0.8458, 0.9986], ["S", 0.3269, 0.8452, 0.1135], ["Mo", 0.827, 0.5118, 0.056], ["S", 0.4947, 0.1796, 0.9988], ["S", 0.4938, 0.1782, 0.1137], ["Mo", 0.9953, 0.8459, 0.0566], ["S", 0.6594, 0.5115, 0.9994], ["S", 0.6609, 0.5114, 0.1142], ["Mo", 0.9943, 0.3457, 0.0561], ["S", 0.6615, 0.0123, 0.9991], ["S", 0.6603, 0.0125, 0.114], ["O", 0.1313, 0.939, 0.3036], ["Ta", 0.3165, 0.8948, 0.7005], ["O", 0.4119, 0.0847, 0.6979], ["O", 0.9877, 0.1539, 0.812], ["O", 0.9316, 0.559, 0.2385], ["O", 0.5713, 0.7082, 0.7274], ["O", 0.1966, 0.0657, 0.3931], ["O", 0.4655, 0.8938, 0.739], ["O", 0.6825, 0.7821, 0.34], ["O", 0.5576, 0.2676, 0.7761], ["O", 0.3451, 0.5407, 0.4227], ["Ta", 0.5417, 0.1669, 0.4882], ["O", 0.0726, 0.4757, 0.7798], ["Ta", 0.862, 0.428, 0.3006], ["O", 0.5327, 0.0203, 0.5245], ["O", 0.0643, 0.491, 0.5942], ["O", 0.3552, 0.1063, 0.4778], ["Ta", 0.125, 0.095, 0.3313], ["Ta", 0.9978, 0.1406, 0.5612], ["O", 0.5591, 0.0922, 0.8569], ["O", 0.7038, 0.4554, 0.306], ["O", 0.2772, 0.9299, 0.5723], ["O", 0.948, 0.6344, 0.3253], ["Ta", 0.6129, 0.4487, 0.5733], ["O", 0.5787, 0.0676, 0.6172], ["Ta", 0.3267, 0.335, 0.6325], ["O", 0.0458, 0.8443, 0.2045], ["O", 0.0199, 0.5616, 0.509], ["O", 0.3856, 0.6665, 0.3319], ["O", 0.017, 0.2849, 0.5199], ["O", 0.3579, 0.8209, 0.6443], ["O", 0.9475, 0.8522, 0.8346], ["O", 0.9745, 0.6196, 0.8233], ["O", 0.7088, 0.6528, 0.7983], ["O", 0.0579, 0.4701, 0.3143], ["O", 0.7285, 0.0186, 0.6875], ["O", 0.2576, 0.5035, 0.2395], ["O", 0.9091, 0.6652, 0.7304], ["Ta", 0.9153, 0.3881, 0.5436], ["O", 0.8061, 0.2638, 0.7821], ["O", 0.1671, 0.1948, 0.2715], ["O", 0.6335, 0.4946, 0.7141], ["O", 0.853, 0.2143, 0.59], ["O", 0.0181, 0.7712, 0.5709], ["O", 0.1102, 0.595, 0.6935], ["O", 0.8056, 0.2803, 0.2556], ["O", 0.9573, 0.9606, 0.448], ["O", 0.7894, 0.0627, 0.4108], ["Ta", 0.8199, 0.6373, 0.8456], ["O", 0.203, 0.8095, 0.7596], ["O", 0.7788, 0.2845, 0.4891], ["O", 0.5355, 0.3475, 0.632], ["Ta", 0.145, 0.7537, 0.5287], ["Ta", 0.2311, 0.5963, 0.2864], ["O", 0.9598, 0.9684, 0.6148], ["O", 0.7942, 0.6858, 0.9097], ["O", 0.1075, 0.0684, 0.5328], ["Ta", 0.6828, 0.267, 0.828], ["O", 0.7583, 0.7504, 0.6574], ["O", 0.0053, 0.3519, 0.426], ["Ta", 0.9852, 0.3251, 0.8251], ["O", 0.2044, 0.2429, 0.4608], ["Ta", 0.5296, 0.2926, 0.7096], ["Ta", 0.0381, 0.7692, 0.2674], ["O", 0.6271, 0.7803, 0.4296], ["Ta", 0.1579, 0.0423, 0.4614], ["Ta", 0.7617, 0.6424, 0.3304], ["O", 0.1483, 0.8826, 0.6676], ["O", 0.9387, 0.0126, 0.3459], ["O", 0.2902, 0.4771, 0.6618], ["O", 0.184, 0.2885, 0.3622], ["O", 0.1993, 0.7413, 0.2634], ["O", 0.1242, 0.2706, 0.6119], ["O", 0.3605, 0.2987, 0.6993], ["O", 0.8112, 0.9456, 0.8886], ["Ta", 0.7426, 0.685, 0.7243], ["O", 0.8449, 0.7479, 0.2738], ["Ta", 0.6337, 0.8926, 0.7413], ["O", 0.1416, 0.8558, 0.4755], ["Ta", 0.1075, 0.4493, 0.6552], ["Ta", 0.8119, 0.8912, 0.4002], ["O", 0.7112, 0.6511, 0.5621], ["O", 0.5816, 0.8202, 0.5942], ["O", 0.5968, 0.1601, 0.4243], ["Ta", 0.8022, 0.2324, 0.4193], ["O", 0.7807, 0.4223, 0.5762], ["Ta", 0.1819, 0.364, 0.4212], ["O", 0.1311, 0.4001, 0.8716], ["Ta", 0.4523, 0.8907, 0.5819], ["Ta", 0.8667, 0.9593, 0.8199], ["O", 0.8281, 0.8926, 0.7505], ["Ta", 0.7546, 0.8211, 0.5932], ["Ta", 0.5076, 0.6544, 0.3792], ["O", 0.8208, 0.9733, 0.546], ["O", 0.5661, 0.3393, 0.5169], ["O", 0.8503, 0.3063, 0.8707], ["O", 0.5626, 0.5279, 0.3637], ["O", 0.6929, 0.2833, 0.6853], ["O", 0.9484, 0.2959, 0.6795], ["O", 0.7043, 0.4372, 0.8547], ["O", 0.4317, 0.4444, 0.5767], ["O", 0.2617, 0.1426, 0.6156], ["Ta", 0.75, 0.1745, 0.6518], ["O", 0.6768, 0.9394, 0.8084], ["O", 0.3151, 0.7435, 0.5392], ["O", 0.8057, 0.3151, 0.3597], ["O", 0.8493, 0.7374, 0.3903], ["Ta", 0.0483, 0.6317, 0.7574], ["Ta", 0.1303, 0.951, 0.608], ["H", 0.8229, 0.2614, 0.2227], ["H", 0.9248, 0.5346, 0.2042], ["H", 0.9717, 0.8533, 0.189], ["H", 0.2025, 0.2903, 0.2601], ["H", 0.1499, 0.4345, 0.9048], ["H", 0.7414, 0.9676, 0.8999], ["H", 0.8054, 0.7792, 0.9141], ["H", 0.5633, 0.01, 0.846]]}, "definitions": "The barrier for holes is the channel's valence edge less the insulator's, and that for electrons is the insulator's conduction edge less the channel's. By our own rule, the glass's valence edge passes over one filled level for every 20 anions, which in oxides usually puts it 0.2 to 0.7 eV under the highest, and with nitrogen can put it further. Its conduction edge passes over up to as many empty levels that are spread over fewer than ten atoms.", "run_times": ["r²SCAN and HSE06 on the channel in our DFT code, 2 runs (3 to 12 atoms): 8 to 30 s each on 16 vCPUs (AMD EPYC, Intel Xeon).", "melt, quench and vibrations of the glass with PET-MAD, 6 runs (98 atoms): 900 to 1,981 s each on 4 vCPUs (AMD EPYC, Intel Xeon).", "r²SCAN relaxation of the glass in our DFT code, 6 runs (98 atoms): 135 to 507 s each on 16 vCPUs (AMD EPYC, Intel Xeon).", "levels of the glass in our DFT code, once with HSE06 and twice with dielectric-dependent PBE0, 6 runs (98 atoms): 205 to 414 s each on 16 vCPUs (AMD EPYC).", "melt and quench of the film with PET-MAD, 16 runs (117 atoms): 723 to 2,313 s each on 4 vCPUs (AMD EPYC, Intel Xeon).", "relaxation of the sheet on the film with PET-MAD and D3, 16 runs (153 atoms): 274 to 653 s each on 4 vCPUs (AMD EPYC, Intel Xeon).", "r²SCAN+rVV10 relaxation of the stack in our DFT code, 16 runs (153 atoms): 65 to 194 s each on 16 vCPUs (AMD EPYC, Intel Xeon)."]}